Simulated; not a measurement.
{"formula": "BaV4O8", "space_group": "C2/m", "property": "electronic permittivity and Born charges", "method": {"name": "HSE06 perturbation theory, with the ions held, on the structure from r²SCAN+U (U = 1 eV on V), in its magnetic order", "program": "dft", "known_error": "In our tests of HSE06 on 15 magnetic insulators, beside four in which it gave no value or didn't finish, the electronic permittivity was typically 6% from the measured one, and no crystal's mean error was much over 10%, except in two compounds of Eu, whose values were 20 and 51% too high."}, "notes": ["The indices and the reflectance, at normal incidence, hold well below the gap and above the vibrations, and the polarisability is by Clausius and Mossotti's relation. A single permittivity is a mean over directions, and the single index and the reflectance follow from the mean electronic permittivity. The principal indices are listed lowest first, and the birefringence is their spread.", "Tensors have x along a and y in the plane of a and b, and a Born tensor is that of the atom at its site's listed position, with a row for each direction of the field. An element's sites are numbered in the structure's order.", "The remaining notes are on the crystal's structure and ground state.", "In our tests on oxides, the gap in r²SCAN with a U missed measured ones by 0.5 eV on average, and was about as often too wide as too narrow.", "r²SCAN+U can choose the wrong magnetic order, or give one to a crystal that really has none."], "caution": "Some of these results are doubtful; see the notes after them.", "values": {"electronic_permittivity": 4.28, "refractive_index": 2.07, "principal_refractive_indices": [1.66, 2.2, 2.293], "birefringence": 0.633, "reflectance_below_the_gap": 0.121, "electronic_polarisability_Å3_per_formula_unit": 23.6, "electronic_permittivity_tensor": [[5.26, 0, -0.02], [0, 4.84, 0], [-0.02, 0, 2.76]], "born_charges_e": [{"site": "Ba", "mean": 2.91, "tensor": [[1.95, 0, 0.06], [0, 2.22, 0], [0.02, 0, 4.55]]}, {"site": "V1", "mean": 2.68, "tensor": [[3.3, 0, 0.59], [0, 3.5, 0], [-0.02, 0, 1.24]]}, {"site": "V2", "mean": 4.96, "tensor": [[6.87, 0, -0.52], [0, 6.18, 0], [-0.15, 0, 1.84]]}, {"site": "O1", "mean": -2.16, "tensor": [[-3.04, 0, -0.22], [0, -2.48, 0], [0.29, 0, -0.96]]}, {"site": "O2", "mean": -2.4, "tensor": [[-2.86, 0, -0.5], [0, -2.83, 0], [-0.22, 0, -1.51]]}, {"site": "O3", "mean": -2.27, "tensor": [[-2.62, -0.23, 0.31], [0.04, -2.74, -0.4], [0.04, -0.29, -1.44]]}]}, "structure": {"cell": {"a": 10.037, "b": 5.948, "c": 8.062, "beta": 128.11}, "sites": [["Ba", "2a", 0, 0, 0], ["V", "4h", 0, 0.2584, 0.5], ["V", "4i", 0.256, 0, 0.529], ["O", "4i", 0.1678, 0, 0.6665], ["O", "4i", 0.3309, 0, 0.3461], ["O", "8j", 0.0907, 0.2452, 0.3377]], "relaxed_in": "r²SCAN+U (U = 1 eV on V)", "starting_structure": "a calculated one from the Alexandria database"}, "ground_state": {"method": "r²SCAN+U", "program": "dft", "energy_above_hull_meV_per_atom": 93, "magnetic_order": "ferromagnetic", "kind_of_order_is_decided_in_this_method": false}, "notes_on_the_results": {"notes": ["Where the gap without exact exchange is narrow or closed, as it is here, HSE06's electronic permittivity can be far off.", "The structure's stability wasn't tested in HSE06. In r²SCAN+U a vibration at Γ is imaginary, at 51i cm⁻¹.", "The remaining notes are on the crystal's structure and ground state.", "Another structure of this formula, one built by analogy in space group C2/m too but with its atoms arranged differently, lies 34 meV per atom below the crystal.", "The magnetic order is undecided, since the lowest states are too close to rank with confidence."]}, "run_times": {"this_property": ["HSE06 single point (13 atoms, 45 k-points, spin-polarised): 4.6 min on 16 vCPUs (AMD EPYC).", "HSE06 DFPT permittivity and Born charges with their ground state (13 atoms, 45 k-points, spin-polarised): 41 min on 32 vCPUs (AMD EPYC).", "Together these used 23 vCPU-hours."]}}